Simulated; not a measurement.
{"formula": "SrAuGa2Al", "space_group": "Imm2", "property": "Bader charges", "method": {"name": "r²SCAN, with Bader's analysis of the density", "program": "our DFT code", "known_error": "In our tests on over 100 crystals, our DFT code's and VASP's mean charges of an element differed by 0.01 e in the median, and by about 0.3 e at most, in perchlorates, where our DFT code's match a calculation with all the electrons."}, "notes": ["Sites are numbered by element in the order of the structure's list, and are given only where an element's atoms differ by 0.05 e or more.", "A Bader charge is not an oxidation state: in a salt it's usually smaller, and in an alloy it also counts how the atoms share the space.", "Our own script averages the atoms' charges, and gives any maximum of the density on a bond between two like atoms of a non-metal or metalloid to those atoms.", "Electrons between the atoms, as in an electride, count as an atom's unless the density has a maximum there.", "The values leave out spin–orbit coupling."], "values": {"mean_charges_e": {"Sr": 1.39, "Au": -1.82, "Ga": -0.41, "Al": 1.24}, "charges_of_unlike_sites_e": {"Ga1": -0.81, "Ga2": -0.01}, "mean_basin_volumes_Å3": {"Sr": 18.7, "Au": 30.9, "Ga": 21.4, "Al": 12.3}}, "structure": {"cell": {"a": 4.279, "b": 4.341, "c": 11.285}, "sites": [["Sr", "2a", 0, 0, 0], ["Au", "2a", 0, 0, 0.3784], ["Ga", "2a", 0, 0, 0.6099], ["Ga", "2b", 0, 0.5, 0.2459], ["Al", "2b", 0, 0.5, 0.7489]], "relaxed_in": "r²SCAN", "starting_structure": "a calculated one from the Alexandria database"}, "ground_state": {"method": "r²SCAN", "program": "our DFT code", "energy_above_hull_meV_per_atom": 0, "magnetic_order": "none"}, "run_times": {"this_property": ["Our DFT code, r²SCAN single point with Bader charges (5 atoms, 864 k-points): 25 s on 4 vCPUs (AMD EPYC)."]}}